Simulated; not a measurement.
{"formula": "MnCoRuAl", "space_group": "F-43m", "property": "relaxed structure and formation energy", "method": {"name": "r²SCAN", "program": "dft", "known_error": "On magnetic metals in our tests, it missed measured formation enthalpies by 0.08 eV per atom and volumes by 2% on average. Its competing phases and elements may have used any of our builds. Put on one zero, their energies agreed within 0.13 meV per atom in nine of ten, but about one magnetic run in fifty ended in another state."}, "notes": ["A learned potential took the relaxation's first steps, and DFT finished it. No distortion of lower symmetry was looked for, except any that an order of spins or orbitals brings, so the crystal may be unstable against one.", "The hull is built from a list of measured and predicted phases of these elements, in the same method. Most of those were relaxed by a learned potential and then loosely by DFT, which in a few left the potential's cell as it was.", "In our tests the cohesive energies of 22 transition metals missed by 0.4 eV per atom on average, and a compound carries its elements' errors in proportion.", "The states at the Fermi level are averaged over about 0.1 eV.", "Our list of phases has no other structure of this formula, so none was compared.", "r²SCAN puts the magnetic metals Cr, Fe and Co too low in energy beside many of their compounds, so one that has been made can seem unstable, most of all where that element is among its competing phases. In our tests, the formation energies of CoSb, Co₂P, Zr₂Co, HfCo₂, FeGe, FeSi and Cr₃Si lay about 0.1 to 0.2 eV per atom above measured ones, but those of Pt's alloys with Cr or Fe (CrPt₃, FePt, FePt₃ and Fe₃Pt) lay about as far below.", "r²SCAN can give a metal moments that are too large, or that the real one lacks, and can choose the wrong order."], "caution": "Some of these results are doubtful; see the notes after them.", "structure": {"cell": {"a": 5.863}, "sites": [["Mn", "4a", 0, 0, 0], ["Co", "4c", 0.25, 0.25, 0.25], ["Ru", "4d", 0.75, 0.75, 0.75], ["Al", "4b", 0.5, 0.5, 0.5]], "relaxed_in": "r²SCAN", "before_relaxation": {"source": "a calculated one from the Open Quantum Materials Database", "space_group": "F-43m", "cell": {"a": 5.841}, "sites": [["Mn", "4a", 0, 0, 0], ["Co", "4c", 0.25, 0.25, 0.25], ["Ru", "4d", 0.75, 0.75, 0.75], ["Al", "4b", 0.5, 0.5, 0.5]]}}, "values": {"formation_energy_eV_per_atom": -0.409, "energy_above_hull_meV_per_atom": 47, "cohesive_energy_eV_per_atom": 4.87, "band_gap_eV": 0.0, "states_at_fermi_level_per_eV_per_atom": 0.4, "unenhanced_sommerfeld_coefficient_mJ_per_K2_per_mol_of_atoms": 0.95, "density_g_per_cm3": 7.97, "volume_Å3_per_atom": 12.6, "magnetic_order": "antiferromagnetic", "kind_of_order_is_decided_in_this_method": true, "net_moment_μB_per_formula_unit": 0.0, "dimensions_of_bonding": 3, "is_polar": false, "nearest_neighbours_Å": {"Co–Al": 2.54, "Mn–Co": 2.54, "Mn–Ru": 2.54}, "neighbours": {"Mn": "4 Co at 2.54 Å, 4 Ru at 2.54 Å and 6 Al at 2.93 Å", "Co": "4 Mn at 2.54 Å, 4 Al at 2.54 Å and 6 Ru at 2.93 Å", "Ru": "4 Mn at 2.54 Å, 4 Al at 2.54 Å and 6 Co at 2.93 Å", "Al": "4 Co at 2.54 Å, 4 Ru at 2.54 Å and 6 Mn at 2.93 Å"}, "lowest_mixture_of_other_formulas": [{"formula": "MnRu5Al6", "space_group": "Immm", "share_of_atoms": 0.333, "formation_energy_eV_per_atom": -0.73, "structure_is_by_analogy": true}, {"formula": "MnCo2", "space_group": "Cmmm", "share_of_atoms": 0.306, "formation_energy_eV_per_atom": -0.151, "structure_is_from": "our own calculations"}, {"formula": "MnRu4Al3", "space_group": "P4/mmm", "share_of_atoms": 0.222, "formation_energy_eV_per_atom": -0.609, "structure_is_by_analogy": true}, {"formula": "Mn2Co", "space_group": "I4/mmm", "share_of_atoms": 0.139, "formation_energy_eV_per_atom": -0.227, "structure_is_from": "our own calculations"}], "energy_above_that_mixture_meV_per_atom": 47}, "notes_on_the_results": {"notes": ["The formation energy is relative to antiferromagnetic δ-Mn (lower in r²SCAN than its usual form), ferromagnetic fcc Co (lower in r²SCAN than its usual form), hcp Ru and fcc Al.", "In its magnetic order, a distortion strains the crystal by up to 0.8% and shifts atoms by up to 0.04 Å, which is averaged out in the structure that is given."]}, "run_times": {"relaxation_and_ground_state": ["The learned potential PET-OMat, first guess at the structure, which DFT may not use (4 atoms): 6 s on 4 vCPUs (AMD EPYC).", "r²SCAN single point, 12 runs: from 5 s (4 atoms, 1,024 k-points, light settings) to 33 s (8 atoms, 864 k-points, spin-polarised) on 4 vCPUs (AMD EPYC), summing to 3.2 min.", "r²SCAN single point (16 atoms, 256 k-points, spin-polarised, light settings): 12 s on 16 vCPUs (AMD EPYC).", "r²SCAN relaxation, 2 runs (4 atoms, 9×9×9 k-mesh, spin-polarised): 11 s (6 steps) and 13 s (5 steps) on 4 vCPUs (AMD EPYC).", "r²SCAN relaxation, 4 runs (spin-polarised): from 11 s (4 atoms, 16×16×16 k-mesh, 4 steps) to 19 s (8 atoms, 392 k-points, 8 steps) on 16 vCPUs (AMD EPYC), summing to 56 s.", "r²SCAN single point with band energies (8 atoms, 864 k-points, bands at 213 k-points, spin-polarised): 25 s on 16 vCPUs (AMD EPYC).", "Together these used 40 vCPU-minutes."]}}